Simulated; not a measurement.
{"formula": "Tb4Rh7Sb6", "space_group": "Im-3m", "property": "Mössbauer parameters", "of": {"nucleus": "121Sb"}, "method": {"name": "r²SCAN", "program": "our DFT code", "known_error": "In our tests its isomer shifts missed 16 measured ones by 0.5 mm/s on average, and its quadrupole couplings missed 83 measured ones of various elements, three of them Sb's, by 10% in the median."}, "notes": ["The parameters are for atoms at rest. Velocities are for the γ ray of 37.13 keV. The coupling is eQVzz, for the ground level's tabulated quadrupole moment Q of −543 mb (Stone, IAEA, INDC(NDS)-0833, 2021).", "The isomer shift is against InSb, from the density at the nucleus by a straight line that is fitted to the measured shifts of 16 sites. In our tests that line put InSb itself at +0.47 mm/s, and not at zero. How well it ranks similar crystals hasn't been tested. Any hyperfine field from the 4f moments of Tb is left out.", "Spin–orbit coupling is left out, which can move the gradients at and beside Sb. In our tests it moved some heavy elements' by next to nothing, and Bi's in Bi₂Se₃ by over half.", "The remaining notes are on the crystal's structure and ground state.", "Tb is calculated as trivalent, with its 4f electrons held in the core, so their moment and levels are left out. Its PAW file is pslibrary's, regenerated with an added f projector that was set by agreement with VASP.", "The ground state's values with spin–orbit coupling are our DFT code's without it, plus the changes that VASP finds in r²SCAN, since our DFT code can't add it with our PAW files that hold 4f electrons in the core."], "structure": {"cell": {"a": 8.75}, "sites": [["Tb", "8c", 0.25, 0.25, 0.25], ["Rh", "2a", 0, 0, 0], ["Rh", "12d", 0.25, 0, 0.5], ["Sb", "12e", 0.3184, 0, 0]], "relaxed_in": "r²SCAN", "starting_structure": "a calculated one from the Materials Project"}, "values": {"sites": {"Sb": {"isomer_shift_mm_per_s": 1.58, "quadrupole_coupling_mm_per_s": -4.32, "Vzz_1e21_V_per_m2": 9.86, "asymmetry": 0, "Vzz_axis": "along ⟨100⟩ (towards a neighbouring Rh)"}}}, "ground_state": {"method": "r²SCAN", "program": "our DFT code", "energy_above_hull_meV_per_atom": 0, "magnetic_order_without_4f_moments": "none"}, "notes_on_the_results": {"notes": ["By Löwdin's projections, Sb's valence shell holds 1.50 s and 3.48 p electrons, of which the p orbital along the axis of Vzz holds 1.10 electrons, and the two across it 1.19 each on average. These counts move charge from anions to cations, so they compare only between sites with like neighbours, and to about 0.03 electron. In our tests an imbalance of under 0.2 electron followed the gradient poorly. In a few test crystals an s electron was worth about −19 mm/s of shift, and a p electron +1."]}, "run_times": {"this_property": ["Our DFT code, r²SCAN single point with electric field gradients (17 atoms, 9×9×9 k-mesh): 12 s on 16 vCPUs (AMD EPYC).", "Our DFT code, r²SCAN single point with electric field gradients (17 atoms, 7×7×7 k-mesh): 23 s on 4 vCPUs (AMD EPYC).", "Our DFT code, r²SCAN single point (17 atoms, 7×7×7 k-mesh): 36 s on 4 vCPUs (AMD EPYC).", "Together these used 7.1 vCPU-minutes."]}}